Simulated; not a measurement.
{"formula": "Co2NiRh", "space_group": "I4/mmm", "property": "orbital make-up of the electronic states", "method": {"name": "r²SCAN, with Löwdin's projections of the states", "program": "our DFT code", "known_error": "In our tests on 61 crystals, our DFT code and VASP agreed within 0.05 eV on a centre and 1 point on a share nine times in ten, but another choice of orbitals often changes a share by 10 to 60% of itself, and typically moves a centre by 0.1 eV, or by 0.3 for an early metal's d and 0.7 for a metal's p."}, "notes": ["Our DFT code projects the states on free atoms' orbitals, made orthogonal by Löwdin's method, and our own script averages over energy, so counts and shares are approximate.", "A shell's centre is the mean energy of the middle 80% of its filled states, over all its element's atoms, and its marks are the means around their 10% and 90% points. Its count includes its share of the bonds, so a formally empty shell has one too.", "Energies are from the Fermi level, and states are counted down to −12 eV. A shell may have gaps between its marks, so its centre is a mean and needn't be a level. Weight in a distant band can pull a mark far out, and the centre too.", "Densities of states are of both spins, and are converged to about 5%, except beside narrow peaks and in dips. Those at the Fermi level are averaged over about 0.1 eV, so beside a steep edge they take in its tail.", "The rest of the states lies in shells that aren't named, such as most elements' outer s, or in no orbital, as between the atoms. Most metals' empty p shells aren't projected on, so their neighbours' counts and shares take in part of that weight.", "The remaining notes are on the crystal's structure and ground state.", "r²SCAN puts the magnetic metals Cr, Fe and Co too low in energy beside many of their compounds, so one that has been made can seem unstable, most of all where that element is among its competing phases.", "r²SCAN can give a metal moments that are too large, or that the real one lacks, and can choose the wrong order."], "caution": "The crystal's structure or ground state is in some doubt; see the notes after the results.", "values": {"filled_shells": {"Co 3d": {"electrons_per_atom": 7.6, "centre_eV": -3.09, "lower_mark_eV": -5.2, "upper_mark_eV": -0.9}, "Ni 3d": {"electrons_per_atom": 8.8, "centre_eV": -2.24, "lower_mark_eV": -4.4, "upper_mark_eV": -0.8}, "Rh 4d": {"electrons_per_atom": 8.4, "centre_eV": -3.21, "lower_mark_eV": -5.5, "upper_mark_eV": -0.9}}, "states_at_the_fermi_level_per_eV_per_atom": 0.7, "mean_states_per_eV_per_atom_in_ranges_from_the_fermi_level": {"−1.5 to 0 eV": 1.29, "−0.3 to 0 eV": 0.72, "0 to 0.3 eV": 0.91, "0 to 1.5 eV": 1.04}, "shares_at_the_fermi_level_percent": {"Co 3d": 54, "Ni 3d": 20, "Rh 4d": 13, "the rest": 13}, "states_at_the_fermi_level_per_eV_per_atom_of_its_element": {"Co 3d": 0.76, "Ni 3d": 0.55, "Rh 4d": 0.37}}, "structure": {"cell": {"a": 3.623, "c": 7.164}, "sites": [["Co", "4d", 0, 0.5, 0.25], ["Ni", "2a", 0, 0, 0], ["Rh", "2b", 0, 0, 0.5]], "relaxed_in": "r²SCAN", "starting_structure": "a calculated one from the Alexandria database"}, "ground_state": {"method": "r²SCAN", "program": "our DFT code", "energy_above_hull_meV_per_atom": 23, "magnetic_order": "ferromagnetic"}, "notes_on_the_results": {"notes": ["Within 1.5 eV of the Fermi level the density of states, per eV and atom and averaged over about 0.1 eV, is highest (1.98) at −1.20 eV. Within 1.5 eV of the Fermi level it is lowest (0.45) at the upper end of that range.", "The remaining notes are on the crystal's structure and ground state.", "The ground state leaves out spin–orbit coupling, which is strong on Rh, and can change or remove the moments, and with them the order and any gap."]}, "run_times": {"this_property": ["Our DFT code, r²SCAN single point with density of states (4 atoms, 11×11×11 k-mesh, 20×20×20 k-mesh for the density of states, spin-polarised): 54 s on 16 vCPUs (Intel Xeon)."]}}